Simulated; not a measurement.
{"formula": "Cr2CoPd9", "space_group": "P4/mmm", "property": "orbital make-up of the electronic states", "method": {"name": "r²SCAN, with Löwdin's projections of the states", "program": "our DFT code", "known_error": "In our tests on 61 crystals, our DFT code and VASP agreed within 0.05 eV on a centre and 1 point on a share nine times in ten, but another choice of orbitals often changes a share by 10 to 60% of itself, and typically moves a centre by 0.1 eV, or by 0.3 for an early metal's d and 0.7 for a metal's p."}, "notes": ["Our DFT code projects the states on free atoms' orbitals, made orthogonal by Löwdin's method, and our own script averages over energy, so counts and shares are approximate.", "A shell's centre is the mean energy of the middle 80% of its filled states, over all its element's atoms, and its marks are the means around their 10% and 90% points. Its count includes its share of the bonds, so a formally empty shell has one too.", "Energies are from the Fermi level, and states are counted down to −12 eV, or −17 for Cr 3d. A shell may have gaps between its marks, so its centre is a mean and needn't be a level. Weight in a distant band can pull a mark far out, and the centre too.", "Densities of states are of both spins, and are converged to about 5%, except beside narrow peaks and in dips. Those at the Fermi level are averaged over about 0.1 eV, so beside a steep edge they take in its tail.", "The rest of the states lies in shells that aren't named, such as most elements' outer s, or in no orbital, as between the atoms. Most metals' empty p shells aren't projected on, so their neighbours' counts and shares take in part of that weight.", "The remaining notes are on the crystal's structure and ground state.", "r²SCAN puts the magnetic metals Cr, Fe and Co too low in energy beside many of their compounds, so one that has been made can seem unstable, most of all where that element is among its competing phases.", "r²SCAN can give a metal moments that are too large, or that the real one lacks, and can choose the wrong order."], "values": {"filled_shells": {"Cr 3d": {"electrons_per_atom": 4.8, "centre_eV": -1.83, "lower_mark_eV": -4.3, "upper_mark_eV": -0.3}, "Co 3d": {"electrons_per_atom": 7.5, "centre_eV": -2.73, "lower_mark_eV": -4.7, "upper_mark_eV": -0.5}, "Pd 4d": {"electrons_per_atom": 9.3, "centre_eV": -2.81, "lower_mark_eV": -4.7, "upper_mark_eV": -0.7}}, "states_at_the_fermi_level_per_eV_per_atom": 1.23, "mean_states_per_eV_per_atom_in_ranges_from_the_fermi_level": {"−1.5 to 0 eV": 1.45, "−0.3 to 0 eV": 1.53, "0 to 0.3 eV": 0.95, "0 to 1.5 eV": 0.51}, "shares_at_the_fermi_level_percent": {"Pd 4d": 64, "Cr 3d": 19, "Co 3d": 11, "the rest": 6}, "states_at_the_fermi_level_per_eV_per_atom_of_its_element": {"Cr 3d": 1.36, "Co 3d": 1.66, "Pd 4d": 1.05}}, "structure": {"cell": {"a": 3.867, "c": 11.703}, "sites": [["Cr", "2g", 0, 0, 0.3326], ["Co", "1a", 0, 0, 0], ["Pd", "1c", 0.5, 0.5, 0], ["Pd", "2e", 0, 0.5, 0.5], ["Pd", "2h", 0.5, 0.5, 0.3318], ["Pd", "4i", 0, 0.5, 0.1642]], "relaxed_in": "r²SCAN", "starting_structure": "a calculated one from the Alexandria database"}, "ground_state": {"method": "r²SCAN", "program": "our DFT code", "energy_above_hull_meV_per_atom": 16, "magnetic_order": "antiferromagnetic"}, "notes_on_the_results": {"notes": ["Within 1.5 eV of the Fermi level the density of states, per eV and atom and averaged over about 0.1 eV, is highest (1.92) at the lower end of that range. Within 1.5 eV of the Fermi level it is lowest (0.33) at +0.70 eV."]}, "run_times": {"this_property": ["Our DFT code, r²SCAN single point with density of states (24 atoms, 7×7×7 k-mesh, 13×13×13 k-mesh for the density of states, spin-polarised): 3.0 min on 16 vCPUs (AMD EPYC)."]}}